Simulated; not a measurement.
{"formula": "CH5FO4PSc", "space_group": "P2_12_12_1", "property": "band gap under pressure", "method": {"name": "r²SCAN+rVV10, from cells of slightly less and more volume with the shape and atoms relaxed, at 0 K", "program": "dft", "known_error": "In our tests of r²SCAN on nine mostly stiff crystals without moments, the gap's dE/d ln V was on average 1.0 eV from the measured one and its dE/dP 7 meV per GPa, though a soft crystal's error per GPa can be many times that."}, "notes": ["The remaining notes are on the crystal's structure and ground state.", "The gap in r²SCAN+rVV10 is typically 20 to 30% too narrow, by our tests."], "caution": "Some of these results are doubtful; see the notes after them.", "values": {"gap_slope_with_pressure_meV_per_GPa": 38.7, "gap_slope_with_log_volume_eV": -0.89, "least_direct_gap_slope_with_log_volume_eV": -0.89, "hydrostatic_bulk_modulus_GPa": 23.1}, "structure": {"cell": {"a": 7.41, "b": 8.061, "c": 8.557}, "sites": [["Sc", "4a", 0.1358, 0.2427, 0.482], ["H", "4a", 0.0311, 0.0176, 0.2425], ["H", "4a", 0.0548, 0.1864, 0.9329], ["H", "4a", 0.1823, 0.3161, 0.0606], ["H", "4a", 0.2131, 0.7789, 0.3965], ["H", "4a", 0.2413, 0.0343, 0.2175], ["C", "4a", 0.1628, 0.2782, 0.9393], ["P", "4a", 0.1098, 0.4554, 0.8235], ["O", "4a", 0.0631, 0.0356, 0.611], ["O", "4a", 0.0733, 0.4036, 0.6549], ["O", "4a", 0.1383, 0.0752, 0.2789], ["O", "4a", 0.2293, 0.4243, 0.3329], ["F", "4a", 0.121, 0.7819, 0.0873]], "relaxed_in": "r²SCAN+rVV10", "starting_structure": "a measured one from the Crystallography Open Database"}, "ground_state": {"method": "r²SCAN+rVV10", "program": "dft", "energy_above_hull_meV_per_atom": 32, "band_gap_eV": 5.49, "magnetic_order": "none"}, "notes_on_the_results": {"notes": ["With 2% less and more volume (steps of 0.02 in ln V), and the shape and atoms relaxed, the pressure changes by +0.47 and −0.45 GPa, which is a bulk modulus of 23.1 GPa. Each 1% of volume changes a by 0.41%, b by 0.17% and c by 0.43%.", "The r²SCAN+rVV10 gap changes by +20 meV when squeezed and by −16 meV when stretched, so dE/d ln V is −0.89 eV and dE/dP is 38.7 meV per GPa.", "The gap stays direct, so the least direct gap has nearly the same slope.", "A slope of under 1 eV in the volume is within the method's error, so even its sign is unsure."]}, "run_times": {"this_property": ["r²SCAN+rVV10 relaxation in a fixed cell, 8 runs (52 atoms, 96 k-points): from 52 s (4 steps) to 1.9 min (7 steps) on 16 vCPUs, summing to 10 min.", "r²SCAN+rVV10 single point with band energies, 3 runs (52 atoms, 3×3×3 k-mesh): from 21 s (bands at 33 k-points) to 30 s (bands at 39 k-points) on 16 vCPUs, summing to 75 s.", "Together these used 3.0 vCPU-hours."]}}